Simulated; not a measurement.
{"formula": "ZrFe2SiP", "space_group": "I4mm", "property": "magnetic ground state among collinear orders", "method": {"name": "r²SCAN", "program": "dft", "known_error": "On metals of V to Ni other than oxides and halides in our tests, it told rightly whether a magnet has a net moment or is an antiferromagnet in 82 of 96, made strong magnets' net moments 14% too large on average, and gave moments to 13 of 22 that have no magnetic order. Its competing phases and elements may have used any of our builds. Put on one zero, their energies agreed within 0.13 meV per atom in nine of ten, but about one magnetic run in fifty ended in another state."}, "notes": ["The moments are spins alone, and a site's is that within a sphere whose radius is about 0.4 of its atom's shortest bond.", "r²SCAN puts the magnetic metals Cr, Fe and Co too low in energy beside many of their compounds, so one that has been made can seem unstable, most of all where that element is among its competing phases.", "Plain r²SCAN's moments in the antiferromagnetic metals that we tested were about right where the measured ones are large, but 1 to 2 μB too high where those are about 2 μB or less. Plain r²SCAN also gives moments, small or large, to many metals that have no magnetic order."], "caution": "Some of these results are doubtful; see the notes after them.", "values": {"magnetic_order": "antiferromagnetic", "kind_of_order_is_decided_in_this_method": true, "net_moment_μB_per_formula_unit": 0.0, "site_moments_μB": {"Fe": [0.72, -0.72]}, "list_of_orders": [{"order": "the ground state's order (spins opposed in all of the Fe–Fe pairs at 2.67 Å)", "energy_meV_per_magnetic_atom": -1.6}, {"order": "no moments", "energy_meV_per_magnetic_atom": 0}]}, "structure": {"cell": {"a": 3.78, "c": 9.203}, "sites": [["Zr", "2a", 0, 0, 0], ["Fe", "4b", 0, 0.5, 0.2457], ["Si", "2a", 0, 0, 0.3739], ["P", "2a", 0, 0, 0.6293]], "relaxed_in": "r²SCAN", "starting_structure": "a calculated one from the Open Quantum Materials Database"}, "ground_state": {"method": "r²SCAN", "program": "dft", "energy_above_hull_meV_per_atom": 79}, "notes_on_the_results": {"notes": ["By their coarse meshes of k-points, the list's energies can be several meV off.", "Spins are opposed in all of the Fe–Fe pairs at 2.67 Å and in none at 3.78 Å. The spins form alternating (100) layers, 1.9 Å apart. DFT often gives a metal weak moments that the real one lacks, so this one's may not be real.", "This is the lowest state found from 14 collinear starts. The list's distances and energies, per Fe, are from rougher runs with fewer k-points, on the structure relaxed from parallel spins. With the two compared states relaxed and with the full k-points, this state lies 134 meV per Fe below parallel spins."]}}